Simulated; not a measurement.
{"kind": "a ferroelectric domain wall in a random alloy", "material": "Al₀.₉₁₇Sc₀.₀₈₃N", "phase": "wurtzite (P6₃mc), whose non-polar parent has flat hexagonal layers. That phase is assumed, and needn't be the stable one, nor switch in practice", "condition": "on its own relaxed lattice", "wall": "180° wall on (10-10), the zigzag inversion boundary IDB*", "method": "Plane-wave PAW DFT at 0 K, with no applied field and no zero-point energy, in the DFT code, whose builds are named with the runs below. The main method is r²SCAN+rVV10, on whose forces the structures were relaxed. The periodic cell has 216 sites and two walls, and is 24 Å long. It holds one random arrangement (number 2), with the guests spread evenly over the planes, and its lattice is the single domain's, relaxed in the host's shape. The wall's energy is the mean of four walls, from two cells in which the domains have changed places, so that the alloy's local preference for either domain cancels. One wall was then put at four places, 2.7 Å apart, which climbing elastic bands join, with the wall held flat, so that all the rows of atoms in one plane reverse together. A wall that moves row by row meets lower barriers. The learned potential PET-MAD proposed starts and steps. It relaxed 6 shaken copies of each single domain, 11 of each place of the wall and several starting paths for each band, and DFT tried the lowest. A copy of a single domain in which a row had reversed wasn't counted, though in a rich alloy one can be lower. The values in r²SCAN, PBEsol, LDA and HSE06 are single points on the main method's structures, stretched as each one's lattice of the pure host is, which tend to agree better than separate relaxations would. In a rich alloy the pure host's stretch leaves the other methods under stress. The DFT code's energies are on a shifted 2×2×1 k-mesh, at a cutoff of 540 eV (510 in HSE06). Its search for lower electronic states was on for each of those points, which were closed shells, without spin.", "numerical_checks": "One arrangement in a small cell is only a sample. Along one series of AlScN the wall's energy strayed from a smooth trend by up to about 20%. Barriers hold only for the cell that is named, since in AlN eight lone defects' effects on one changed by 100% of their mean size, on average, in a cell of twice the area.", "series": ["The 180° wall on (10-10), the zigzag inversion boundary IDB*, in AlN alloyed with Sc, in arrangement 2, changing the share of its Al that is replaced", "The 180° wall on (10-10), the zigzag inversion boundary IDB*, in AlN with about 8% of its Al replaced, in arrangement 2, changing the guests"], "lab_check": "No measured barrier or binding energy was found, nor any directly measured wall energy, so those are unchecked. The main method met five of six marks on walls' structure and gap, which were set beforehand. At GaN's (10-10) wall one domain's Ga layers lie 7.5 pm along c from the other's N layers, against a measured 8 ± 1 (7% less), and the wall expands by 4.7 pm, against 0 ± 4, which is the miss (1.7% of the planes' spacing; Labat et al., doi:10.1021/acsnano.5b03857). That plane is lower than (11-20), as is seen. The gap there is unchanged within 0.4%, where luminescence suggests a fall of 0.55% (arXiv:1607.04036). That met its mark only barely, so small changes of a gap shouldn't be trusted. In GaN with 31% Sc, the steps between facing columns are 2% larger for the metals, and 15% smaller for N, than those imaged in a film that its authors modelled at that share (arXiv:2312.08645).", "wall_energy_mJ_per_m2": {"r²SCAN+rVV10": 207, "r²SCAN": 196, "PBEsol": 203, "LDA": 213, "HSE06": 198}, "mean_barrier_of_the_three_steps_in_both_directions_mJ_per_m2": {"r²SCAN+rVV10": 526, "r²SCAN": 525, "PBEsol": 477, "LDA": 504, "HSE06": 518}, "agreement": "The methods agree on the sign of the wall's energy, and span 8% of the largest value. The methods agree on the sign of the mean barrier to one step of the wall, and span 9% of the largest value.", "frame": "The wall lies in the xy plane, with the domain A above it and B below, and a step moves it upwards, so that B grows. From the non-polar parent, A's cations are shifted against its anions towards +x, and B's towards −x, and at a 90° wall both towards +z as well. A row is a line of atoms along x.", "steps": [{"band": 1, "cations_in_the_rows_that_reverse": {"Al": 11, "Sc": 1}, "barrier_upwards_and_downwards_eV": {"r²SCAN+rVV10": [2.928, 3.245], "r²SCAN": [2.939, 3.24], "PBEsol": [2.667, 2.96], "LDA": [2.764, 3.079], "HSE06": [2.893, 3.193]}}, {"band": 2, "cations_in_the_rows_that_reverse": {"Al": 11, "Sc": 1}, "barrier_upwards_and_downwards_eV": {"r²SCAN+rVV10": [3.104, 3.036], "r²SCAN": [3.094, 3.033], "PBEsol": [2.831, 2.765], "LDA": [2.954, 2.879], "HSE06": [3.031, 2.971]}}, {"band": 3, "cations_in_the_rows_that_reverse": {"Al": 11, "Sc": 1}, "barrier_upwards_and_downwards_eV": {"r²SCAN+rVV10": [3.176, 3.062], "r²SCAN": [3.18, 3.067], "PBEsol": [2.894, 2.795], "LDA": [3.002, 2.899], "HSE06": [3.134, 3.023]}}], "in_r²SCAN+rVV10": {"lattice_Å": {"a": 3.14, "c": 4.995}, "shift_between_the_domains_as_a_share_of_the_pure_host's": 0.989, "wall's_area_in_the_cell_Å2": 94.1, "pure_host's_wall_energy_mJ_per_m2": 257, "bonds_and_charges": {"about": "An ion's neighbours are the counter-ions within 1.27 times the mean of its three shortest bonds.", "in_a_single_domain": {"Al": {"ions_by_number_of_neighbours": {"4": 99}, "shortest_mean_longest_bond_Å": [1.843, 1.895, 1.959], "least_and_most_Bader_charge": [2.49, 2.5]}, "N": {"least_and_most_Bader_charge": [-2.5, -2.16]}, "Sc": {"ions_by_number_of_neighbours": {"4": 9}, "shortest_mean_longest_bond_Å": [2.01, 2.049, 2.09], "least_and_most_Bader_charge": [1.87, 1.89]}}, "within_2.9_Å_of_the_walls": {"Al": {"ions_by_number_of_neighbours": {"4": 44}, "shortest_mean_longest_bond_Å": [1.833, 1.89, 1.999], "least_and_most_Bader_charge": [2.5, 2.51]}, "N": {"least_and_most_Bader_charge": [-2.51, -2.34]}, "Sc": {"ions_by_number_of_neighbours": {"4": 4}, "shortest_mean_longest_bond_Å": [2.022, 2.056, 2.133], "least_and_most_Bader_charge": [1.88, 1.89]}}}}, "gap_on_the_k-mesh,_which_misses_Γ,_in_a_single_domain_and_with_the_walls_eV": {"r²SCAN+rVV10": [4.93, 4.81], "HSE06": [5.85, 5.72]}, "structure_in_r²SCAN+rVV10": {"about": "The atoms within 2.9 Å of the plane where the domains were joined, in Å.", "cell": [[9.991, 0.0, 0.0], [0.0, 9.42, 0.0], [-0.022, 1.559, 24.532]], "atoms": ["Al -0.337 6.281 -1.820", "N 2.760 6.293 -1.836", "Al -0.323 -0.050 -1.836", "N 2.732 0.003 -1.808", "Al -0.308 3.205 -1.846", "N 2.735 3.144 -1.836", "Al 4.656 6.307 -1.871", "N 7.763 6.288 -1.842", "Al 4.649 -0.024 -1.764", "N 7.806 -0.149 -1.894", "Al 4.651 3.160 -1.849", "N 7.821 3.303 -1.916", "Al 2.159 7.841 -0.942", "N 0.246 7.834 -0.945", "Al 2.133 1.581 -0.955", "N 0.140 1.578 -0.955", "Al 2.195 4.728 -0.953", "N 0.286 4.733 -0.932", "Al 7.164 7.813 -0.952", "N 5.239 7.817 -0.935", "Sc 7.338 1.584 -0.938", "N 5.206 1.597 -0.963", "Al 7.160 4.753 -0.977", "N 5.246 4.737 -1.081", "Al 0.307 7.844 0.946", "N 2.211 7.844 0.944", "Al 0.287 1.580 0.954", "N 2.186 1.584 0.930", "Al 0.346 4.721 0.955", "N 2.342 4.726 0.954", "Al 5.318 7.869 0.931", "N 7.255 7.856 0.958", "Al 5.303 1.569 0.927", "N 7.220 1.570 1.112", "Sc 5.151 4.741 0.945", "N 7.284 4.716 0.927", "Al 2.787 9.424 1.760", "N -0.252 9.417 1.824", "Al 2.794 3.106 1.849", "N -0.262 3.159 1.831", "Al 2.801 6.337 1.873", "N -0.257 6.277 1.837", "Al 7.849 9.405 1.868", "N 4.648 9.427 1.628", "Al 7.822 3.168 1.865", "N 4.668 3.016 1.897", "Al 7.828 6.278 1.830", "N 4.680 6.457 1.956"]}, "run_times": ["r²SCAN+rVV10 relaxation of the unit cell, with starts or steps proposed by the learned potential PET-MAD, and its Berry phases (4 atoms): 26 s on 8 vCPUs (AMD EPYC).", "r²SCAN+rVV10 relaxations and elastic bands of a clean wall in the DFT code, with starts or steps proposed by the learned potential PET-MAD (36 atoms): 259 s on 8 vCPUs (AMD EPYC).", "r²SCAN+rVV10 single points, with a search for lower electronic states (36 atoms): 39 s on 8 vCPUs (AMD EPYC).", "r²SCAN+rVV10 relaxations of the alloy's two single domains, in the DFT code, with starts or steps proposed by the learned potential PET-MAD (216 atoms): 176 s on 16 vCPUs (AMD EPYC).", "r²SCAN+rVV10 relaxations of the alloy with the wall at one place, in the DFT code, with starts or steps proposed by the learned potential PET-MAD, 5 runs (216 atoms): 117 to 172 s each on 16 vCPUs (AMD EPYC, Intel Xeon).", "r²SCAN+rVV10 elastic bands of one step of the wall, in the DFT code, with starts or steps proposed by the learned potential PET-MAD, 3 runs (216 atoms): 968 to 1,665 s each on 16 vCPUs (AMD EPYC).", "r²SCAN+rVV10 single points, with a search for lower electronic states (216 atoms): 772 s on 16 vCPUs (AMD EPYC).", "r²SCAN relaxation of the unit cell, with starts or steps proposed by the learned potential PET-MAD, and its Berry phases (4 atoms): 22 s on 8 vCPUs (AMD EPYC).", "r²SCAN single points, with a search for lower electronic states (216 atoms): 774 s on 16 vCPUs (AMD EPYC).", "PBEsol relaxation of the unit cell, with starts or steps proposed by the learned potential PET-MAD, and its Berry phases (4 atoms): 20 s on 8 vCPUs (AMD EPYC).", "PBEsol single points, with a search for lower electronic states (216 atoms): 171 s on 16 vCPUs (AMD EPYC).", "LDA relaxation of the unit cell, with starts or steps proposed by the learned potential PET-MAD, and its Berry phases (4 atoms): 17 s on 8 vCPUs (AMD EPYC).", "LDA single points, with a search for lower electronic states (216 atoms): 195 s on 16 vCPUs (AMD EPYC).", "HSE06 relaxation of the unit cell, with starts or steps proposed by the learned potential PET-MAD (4 atoms): 19 s on 8 vCPUs (AMD EPYC).", "HSE06 single points, with a search for lower electronic states (216 atoms): 119 s on one H200."]}